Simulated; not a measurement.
{"formula": "Ca2MnO4", "space_group": "I4/mmm", "property": "infrared spectrum", "method": {"name": "r²SCAN+U (U = 1.7 eV on Mn), from the harmonic vibrations at Γ and the Born charges, with those charges from Berry phases, and with the electronic permittivity in HSE06", "program": "dft", "known_error": "In our tests of r²SCAN on 200 measured infrared and Raman lines of 41 crystals, half of the frequencies were within 1.6% and nine in ten within 7%, soft ones worst, but no intensity was compared with a measurement; none of those tests was on a magnet."}, "notes": ["In our tests HSE06's electronic permittivity was 5% below the measured one in MnO, and 7 to 25% below PBEsol+U's in four oxides.", "By symmetry, the optical modes are 2A1g + 2Eg, seen in Raman spectra alone; 3A2u + 4Eu, seen in infrared spectra alone; and B2u, seen in neither.", "The magnetic order has less symmetry than the atoms, and the modes are averaged over its domains, so any splitting that it causes is left out.", "The lines are at their harmonic, transverse frequencies. Stability away from Γ wasn't calculated. Intensities are areas, averaged over directions and for a mole of the formula as it's written. A relative one has the largest as 100, and is null where symmetry forbids the line. Brackets give the direction of the field that is absorbed. Only the main shares of the kinetic energy are given. A line with no motion named may still stretch bonds.", "The remaining notes are on the crystal's structure and ground state.", "A real form can lie above another if it is made at high pressure or temperature. DFT can also misrank two forms, as r²SCAN puts rutile above anatase, and hcp Co above bcc.", "In our tests on oxides, the gap in r²SCAN with a U missed measured ones by 0.5 eV on average, and was about as often too wide as too narrow.", "r²SCAN+U can choose the wrong magnetic order, or give one to a crystal that really has none."], "caution": "The crystal's structure or ground state is in some doubt; see the notes after the results.", "values": {"infrared_active_lines": 7, "strongest_line_cm-1": 634, "its_intensity_km_per_mol": 3640, "total_intensity_km_per_mol": 9663, "highest_polar_longitudinal_frequency_cm-1": 868, "lines": [{"frequency_cm-1": 157, "symmetry": "Eg", "relative_intensity": null, "raman_active": true, "kinetic_energy": "Ca 96%"}, {"frequency_cm-1": 167, "symmetry": "Eu (⊥ c)", "relative_intensity": 32, "raman_active": false, "kinetic_energy": "Ca 56%, O 34%"}, {"frequency_cm-1": 264, "symmetry": "A2u (∥ c)", "relative_intensity": 11, "raman_active": false, "kinetic_energy": "Ca 57%, O 25%, Mn 18%"}, {"frequency_cm-1": 274, "symmetry": "Eu (⊥ c)", "relative_intensity": 0, "raman_active": false, "kinetic_energy": "O 92%"}, {"frequency_cm-1": 287, "symmetry": "Eg", "relative_intensity": null, "raman_active": true, "kinetic_energy": "O 96%"}, {"frequency_cm-1": 298, "symmetry": "B2u", "relative_intensity": null, "raman_active": false, "kinetic_energy": "O 100%"}, {"frequency_cm-1": 318, "symmetry": "A1g", "relative_intensity": null, "raman_active": true, "kinetic_energy": "Ca 100%"}, {"frequency_cm-1": 352, "symmetry": "Eu (⊥ c)", "relative_intensity": 66, "raman_active": false, "kinetic_energy": "Mn 51%, O 48%"}, {"frequency_cm-1": 400, "symmetry": "A2u (∥ c)", "relative_intensity": 29, "raman_active": false, "kinetic_energy": "Mn 54%, O 46%", "motion": "stretches Mn–O"}, {"frequency_cm-1": 511, "symmetry": "A2u (∥ c)", "relative_intensity": 27, "raman_active": false, "kinetic_energy": "O 97%", "motion": "stretches Mn–O"}, {"frequency_cm-1": 598, "symmetry": "A1g", "relative_intensity": null, "raman_active": true, "kinetic_energy": "O 100%", "motion": "stretches Mn–O"}, {"frequency_cm-1": 634, "symmetry": "Eu (⊥ c)", "relative_intensity": 100, "raman_active": false, "kinetic_energy": "O 94%", "motion": "stretches Mn–O"}]}, "structure": {"cell": {"a": 3.692, "c": 11.815}, "sites": [["Ca", "4e", 0, 0, 0.3547], ["Mn", "2a", 0, 0, 0], ["O", "4c", 0, 0.5, 0], ["O", "4e", 0, 0, 0.1628]], "relaxed_in": "r²SCAN+U (U = 1.7 eV on Mn)", "starting_structure": "a calculated one from the Materials Project"}, "ground_state": {"method": "r²SCAN+U", "program": "dft", "energy_above_hull_meV_per_atom": 7, "magnetic_order": "antiferromagnetic"}, "notes_on_the_results": {"notes": ["The Born charges, as means over directions and each element's atoms, are 2.48 for Ca, 5.62 for Mn and −2.65 for O.", "The remaining notes are on the crystal's structure and ground state.", "The crystal lies 7 meV per atom above another structure of this formula, one from the Materials Project in space group I4_1/acd."]}, "run_times": {"this_property": ["r²SCAN+U finite-difference Γ-point phonons with their ground state (14 atoms, 144 k-points, spin-polarised): 5.8 min on 16 vCPUs (AMD EPYC).", "r²SCAN+U single point with Berry-phase polarisation, 11 runs (14 atoms, 7×7×7 k-mesh, spin-polarised): 43 s to 2.0 min each on 16 vCPUs (AMD EPYC), summing to 13 min.", "HSE06 single point (14 atoms, 75 k-points, spin-polarised): 31 s on 16 vCPUs (AMD EPYC).", "HSE06 DFPT permittivity and Born charges with their ground state (14 atoms, 75 k-points, spin-polarised): 15 min on 32 vCPUs (AMD EPYC).", "Together these used 13 vCPU-hours."]}}